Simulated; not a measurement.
{"formula": "NaSr3OsO6", "space_group": "R-3c", "property": "band gap", "method": {"name": "HSE06, without phonons or spin–orbit coupling", "program": "dft", "known_error": "In our one test on a magnet of a 4d or 5d metal HSE06's gap was about 2 eV wider than the measured one, and in 44 magnetic insulators of 3d metals it missed by 0.7 eV on average."}, "notes": ["Excitations within a partly filled d shell can absorb light far below this gap.", "Spin–orbit coupling, which is left out, may change this gap.", "Coordinates of k are in the reciprocal axes of the conventional cell.", "The remaining notes are on the crystal's structure and ground state.", "The magnetic orders were compared without spin–orbit coupling, which is strong on Os, and can change which is lowest.", "r²SCAN can choose the wrong magnetic order, or give one to a crystal that really has none."], "values": {"band_gap_eV": 2.78, "gap_type": "indirect, but nearly direct", "valence_top_at": "zone-boundary point k = (0, 1, 0.5)", "conduction_bottom_at": "zone-boundary point k = (0.5, 0, 0.5)", "least_direct_gap_eV": 2.8, "least_direct_gap_at": "zone-boundary point k = (0.5, 0, 0.5)", "band_gap_with_spin_orbit_eV": null}, "structure": {"cell": {"a": 9.663, "c": 11.538}, "sites": [["Na", "6a", 0, 0, 0.25], ["Sr", "18e", 0.3564, 0, 0.25], ["Os", "6b", 0, 0, 0], ["O", "36f", 0.023, 0.1776, 0.4003]], "relaxed_in": "r²SCAN", "starting_structure": "a guess, made by putting other elements into another crystal's structure, and relaxing or resizing it with learned potentials"}, "ground_state": {"method": "r²SCAN", "program": "dft", "energy_above_hull_meV_per_atom": 0, "band_gap_eV": 1.54, "band_gap_with_spin_orbit_eV": 1.21, "magnetic_order": "antiferromagnetic"}, "notes_on_the_results": {"notes": ["HSE06 with spin–orbit coupling isn't set up here for magnets. The change that the coupling makes in r²SCAN would leave a gap of 2.45 eV, but what it does to this partly filled shell there needn't hold in HSE06."]}, "run_times": {"this_property": ["HSE06 single point with band energies (22 atoms, 3×3×3 k-mesh, bands at 3 k-points, spin-polarised): 99 s on 16 vCPUs (Intel Xeon)."]}}